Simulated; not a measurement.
{"formula": "Cs5P2I", "space_group": "I4/mcm", "property": "refractive index and optical absorption", "method": {"name": "r²SCAN+rVV10 by independent particles, moved to HSE06's gap, without excitons, local fields, phonons or spin–orbit coupling", "program": "dft", "known_error": "In our tests on 54 crystals with direct gaps over 1.2 eV, it missed the refractive index measured below the gap by 3% on average, while Abbe numbers were about a quarter too high, and absorption near the edge was often only half the measured."}, "notes": ["If p, d or f levels of I form a band edge, spin–orbit coupling mixes them, which can brighten a weak or forbidden transition, though not one that parity forbids, and can shrink the spread between polarisations."], "caution": "The crystal's structure or ground state is in some doubt; see the notes after the results.", "values": {"refractive_index_at_long_wavelengths": 2.34, "electronic_permittivity": 5.49, "refractive_index_at_589_nm": 2.6, "refractive_index_at_589_nm_by_polarisation": {"across c": 2.57, "along c": 2.64}, "birefringence_at_long_wavelengths": 0.1, "birefringence_at_589_nm": 0.069, "abbe_number": null, "onset_of_direct_absorption_at_1_per_μm_eV": 1.11, "onset_above_band_gap_eV": 0.33, "onset_of_direct_absorption_at_10_per_μm_eV": 1.5, "direct_absorption_at_589_nm_per_μm": 6.4, "efficiency_of_an_ideal_solar_cell_0.5_μm_thick_by_direct_absorption_percent": 20.0}, "structure": {"cell": {"a": 9.205, "c": 16.582}, "sites": [["Cs", "4c", 0, 0, 0], ["Cs", "16l", 0.1844, 0.6844, 0.1314], ["P", "8h", 0.4116, 0.9116, 0], ["I", "4a", 0, 0, 0.25]], "relaxed_in": "r²SCAN+rVV10", "starting_structure": "a calculated one from the Alexandria database"}, "ground_state": {"method": "r²SCAN+rVV10", "program": "dft", "energy_above_hull_meV_per_atom": 9, "magnetic_order": "none"}, "notes_on_the_results": {"notes": ["Every transition is moved up by 0.42 eV, which makes the least direct gap 1.04 eV, as in HSE06. The band gap in HSE06 is 0.78 eV, and without phonons nothing is absorbed between the two.", "The transition across r²SCAN+rVV10's least direct gap, at Γ, is forbidden or nearly so: its Kane energy 2|p|²/m is under 0.01 eV. The first transition at that point whose mean Kane energy is 1 eV or more lies 1.86 eV higher.", "Some polarisation reaches 1 per μm at 1.08 eV, and at 1.17 eV all of them do, a spread of 0.09 eV. By axis, it is first reached at 1.17 eV across c and 1.08 eV along c.", "Up to 8 eV, the mean ε₂, smoothed by 0.1 eV, has 6 peaks, of which the lowest in energy and the most prominent are 2.4 at 1.5 eV, 4.1 at 3.0 eV, 3.8 at 3.9 eV and 4.0 at 6.8 eV.", "Light of 589 nm lies above the direct gap, so the index there is the real part of a complex one, which we haven't tested and which can change fast with the wavelength. The mean index doesn't rise from 656 nm to 486, where it is 2.41 and 2.33, so it has no Abbe number.", "Sunlight (AM1.5G) offers 55.5 mA/cm² above the band gap of 0.78 eV, of which a film 500 nm thick on a mirror, with no reflection at its front, absorbs 43.8 by direct transitions. With only the radiative loss of a perfect absorber with that gap, a film's efficiency would be 20.0%.", "The onsets share the error of HSE06's gap. In our tests on 27 semiconductors to which it gave under 1 eV, HSE06 missed the measured gap by 0.2 eV on average.", "The remaining notes are on the crystal's structure and ground state.", "In r²SCAN+rVV10, a gap as narrow as this crystal's is often half the real one, or less."]}, "run_times": {"this_property": ["HSE06 single point with band energies (16 atoms, 3×3×3 k-mesh, bands at 5 k-points): 48 s on 32 vCPUs (Intel Xeon).", "r²SCAN+rVV10 single point with independent-particle optics (16 atoms, 75 k-points, 188 bands, k·p interpolation between the k-points): 2.7 min on 4 vCPUs (Intel Xeon).", "r²SCAN+rVV10 single point with independent-particle optics (16 atoms, 75 k-points, 1 k-point for the optics, 30 empty bands): 16 s on 16 vCPUs (AMD EPYC).", "Together these used 41 vCPU-minutes."]}}